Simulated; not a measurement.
{"formula": "SrNi2Sn2", "space_group": "Fddd", "property": "optical response and colour of a metal", "method": {"name": "r²SCAN", "program": "dft", "known_error": "In our tests on 21 metals, its reflectance near 633 nm missed the measured one by 4 percentage points in the median, but by 19 to 28 in copper, TiN and AuAl₂, and in an earlier test by 38 in VN."}, "notes": ["The spectrum is that of independent particles, without local fields or spin–orbit coupling. The free electrons' damping isn't calculated, but taken as 0.1 eV. The transitions between bands are smeared by 0.1 eV, and their lifetimes, which would smooth peaks and dips, are left out.", "A reflectance is a flat surface's at normal incidence, and the colour is that of its mirror reflection in daylight. They and ε are means over polarisations. The film is free-standing and has that mean ε, and the sunlight is AM1.5G. The sphere is far smaller than the wavelength, and a value for a range is a mean over photon energy.", "The lowest plasmon is taken as the first energy at which ε₁ rises through zero with an ε₂ under 2, or under 5 if that zero is sharp. The strongest peak of energy loss can lie far higher. Over 8 eV ε₁ often grazes zero, so the plasmon can be many eV wide, and another zero could have counted. Its energy hasn't been tested against measurement."], "caution": "The crystal's structure or ground state is in some doubt; see the notes after the results.", "values": {"unscreened_plasma_energy_of_free_electrons_eV": 3.35, "least_unscreened_plasma_energy_over_polarisations_eV": 3.11, "polarisation_of_plasmon_and_onset": "along a", "lowest_plasmon_eV": 12.53, "interband_onset_eV": null, "reflectance_percent": {"450 nm": 37, "550 nm": 43, "633 nm": 50, "650 nm": 53}, "permittivity_at_633_nm": {"ε1": -3.3, "ε2": 9.5}, "interband_ε2": {"0.5 eV": 73, "0.75 eV": 38, "1 eV": 31, "1.25 eV": 23, "1.5 eV": 17, "2 eV": 9.4, "3 eV": 8.6, "5 eV": 6.7}, "plasmonic_quality_−ε1/ε2_at_633_nm": 0.35, "colour_CIELAB": {"L*": 72, "a*": 4, "b*": 8, "C*": 9}, "sunlight_absorbed_by_an_opaque_piece_percent": 44, "daylight_through_a_10_nm_film_percent": 44, "width_of_hyperbolic_range_eV": 0.0, "absorption_of_a_small_sphere_in_water_um2_per_um3": {"400 to 700 nm": 25, "700 to 1350 nm": 7.0}, "mean_interband_ε2_from_800_to_2500_nm": 33}, "structure": {"origin_choice": 2, "cell": {"a": 5.927, "b": 11.227, "c": 13.056}, "sites": [["Sr", "8a", 0.125, 0.125, 0.125], ["Ni", "16g", 0.125, 0.125, 0.5246], ["Sn", "16f", 0.125, 0.4342, 0.125]], "relaxed_in": "r²SCAN", "starting_structure": "a calculated one from the Alexandria database"}, "ground_state": {"method": "r²SCAN", "program": "dft", "energy_above_hull_meV_per_atom": 37, "magnetic_order": "none"}, "notes_on_the_results": {"notes": ["The free electrons' plasma energy is 3.35 eV (3.6 along a, 3.3 along b and 3.1 along c). The plasmon is given for light polarised along a, where the crystal conducts best. That polarisation's ε₁ first rises through zero at 2.27 eV, but with an ε₂ of 7.9 that is too damped to count as a plasmon. The lowest zero that is sharp, or has little loss, is the plasmon at 12.53 eV.", "For light polarised along a, the ε₂ of the transitions between bands is already over 1 at 0.3 eV, the lowest energy that is looked at, so no onset is given. A clear window, in which it stays under 1 just above the plasmon, is looked for only where the plasmon lies under 5 eV.", "At 633 nm, depending on the polarisation, it reflects 48% along a, 52% along b and 52% along c, a contrast of 4 points.", "The absorption of a small sphere of it in water has no strong, clear peak between 0.5 and 5 eV, but rises to 64 μm² per μm³ by 5 eV. The sphere's plasmon needs ε₁ near −3.5 and a small ε₂.", "From 2.27 eV to 2.77 eV, ε₁ is negative for one polarisation and positive for another, and that is the widest of several such stretches. But to count as hyperbolic it has to be larger in size than ε₂ in both, and no such range is 0.05 eV wide. Within that stretch it comes nearest at 2.36 eV, where ε is 1.1 + 8.1i along a, −1.1 + 8.9i along b and −1.1 + 8.0i along c.", "The remaining notes are on the crystal's structure and ground state.", "Another structure of this formula, one from OQMD in space group P4/nmm, lies 14 meV per atom below the crystal."]}, "run_times": {"this_property": ["r²SCAN single point with independent-particle optics (10 atoms, 320 k-points, 80-point k-mesh for the optics, 168 bands, k·p interpolation between the k-points): 2.8 min on 4 vCPUs (Intel Xeon)."]}}